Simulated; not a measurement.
{"property": "adsorption energy", "adsorbate": "iPrOH", "adsorbate_name": "isopropanol", "adsorbate_formula": "C3H8O", "surface": "bare Cu₂O(111)", "series": ["Adsorption of water and the alcohols, ROH, on bare Cu₂O(111), changing the group R", "Adsorption of iPrOH on bare oxides, changing the oxide"], "definition": "The energy of the slab with one adsorbate, less those of the relaxed clean slab and the free adsorbate, so that a negative one means binding. It has no zero-point, thermal or spin–orbit term.", "method": "Plane-wave PAW DFT, with a dipole correction and Gaussian smearing of 0.01 eV, extrapolated to none. r²SCAN+rVV10 relaxed the slabs at a cutoff of 570 eV with the Γ point. rev-vdW-DF2, RPBE-D3, HSE06-D3 and ωB97M-V are self-consistent single points on those structures, at 510 eV (570 for ωB97M-V). D3 is the dftd3 library's, with zero damping for RPBE and Becke–Johnson damping for HSE06. The free adsorbate is in a box, at Γ, relaxed from a conformer that the learned potential OrbMol chose. The DFT code's cutoffs are the middle of a smooth edge, and its single points have its search for lower electronic states. The slab's runs have no spin, and that with the adsorbate was tested for a magnetic state.", "slab": "The slab was cut from the bulk crystal, with 4 trilayers, of which the lowest 2 are held. Its back is bare and relaxed. Its cell has 32 O and 64 Cu, and one adsorbate on one side, which is 0.81 per nm².", "search": "The learned potential PET-MAD with D3 and another learned potential proposed poses from 240 starts and 48 further moves. DFT took a few steps in 10 trials, and went on to relax 4. The search was for the whole molecule, and didn't look for its reactions, whose products may lie much lower. Starts were put in contact, so a barrier may lie between the gas and a structure here.", "known_errors": "Against 25 measured energies of small molecules on bare MgO, TiO₂ and ZnO, r²SCAN+rVV10 passed our check. It missed them by 0.12 eV on average (20% of their mean), always binding too strongly, and changes between like cases by 0.08 eV (23%). The other methods' errors in the energies were 9% in rev-vdW-DF2, 17% in RPBE-D3, 24% in HSE06-D3 and 19% in ωB97M-V. In 76 adsorptions of molecules on silicon and, less often, its oxide and nitride, mostly weak ones, the mean differences from our values corrected to CCSD(T) were 8% (0.05 eV) for r²SCAN+rVV10, 10% for rev-vdW-DF2, 12% for ωB97M-V, 15% for RPBE-D3 and 17% for HSE06-D3. In 70 random cases, two searches that were at least as thorough as this one differed by over 0.05 eV in five (by up to 1.2 eV, or about 50%), and in a sixth only one of them found a minimum with the molecule whole. So a lower structure is missed in a few per cent or more. In 25 cases, 1.3 to 2 times the area moved the energy by 0.02 eV on average (1%), and 0.19 at most. In 27 cases on nine crystalline faces, a slab half as thick again moved it by 0.01 eV on average (1%) and 0.08 at most, but on rutile TiO₂(110) the thickness moved it by up to 0.3 eV (12%).", "notes": ["This is the stoichiometric face, whose singly bonded Cu have sunk sideways, 1.6 Å from their sites, and move easily. A face without them may be more stable, and wasn't tried.", "Relaxed again without the adsorbate, the slab ended 0.12 eV below its first form in r²SCAN+rVV10, and the energies count from that lower one. The search was then made again on the lowered slab, and its counts are of that second one."], "adsorption_energy_eV": {"r²SCAN+rVV10": -1.41, "rev-vdW-DF2": -1.23, "RPBE-D3": -1.35, "HSE06-D3": -1.51, "ωB97M-V": -1.63}, "agreement": "The 5 functionals agree on the sign. They span 0.40 eV, or 28% of r²SCAN+rVV10's value.", "log10_of_the_desorption_rate_per_s": {"about": "Only an estimate, which takes the binding energy for the barrier. Its prefactor of 1e16 per second is assumed, and could be off by two or three powers of ten. Each 0.1 eV of error in the energy is about another, and r²SCAN+rVV10 mostly binds too strongly, so the true rate is probably higher, and may lie outside the range. A reaction may come first.", "150 °C": {"r²SCAN+rVV10": -1, "range_over_the_functionals": [-3, 1]}, "300 °C": {"r²SCAN+rVV10": 4, "range_over_the_functionals": [2, 5]}}, "in_r²SCAN+rVV10": {"geometry": {"about": "A bond here is a distance within 0.4 Å of the sum of two covalent radii, or 0.3 Å with H.", "binding": "Its O is bonded to 1 Cu of the surface. It donates 1 hydrogen bond.", "bonds_to_the_surface": {"adsorbate O (which had bonds to 1 C and 1 H) to surface Cu (which had bonds to 1 O)": {"ang": [1.91], "bond_index_ICOBI": [0.27]}}, "hydrogen_bonds_ang": [{"adsorbate O–H···O": 1.88}], "height_of_its_lowest_O_over_the_outermost_O_ang": 1.21, "its_most_changed_bonds_free_and_adsorbed_ang": {"C–O": [[1.432, 1.463]], "O–H": [[0.961, 0.985]]}, "angles_free_and_adsorbed_deg": {"at its bonded O": [[108.0], [111.3]]}, "largest_move_in_the_slab_but_for_H_ang": {"Cu": 0.9}, "shortest_distance_to_its_periodic_images_ang": 7.69}, "parts_of_the_energy_eV": {"straining_the_slab": 0.43, "straining_the_adsorbate": 0.06, "joining_the_two_in_those_shapes": -1.9}, "rVV10's_term_within_the_whole_eV": -0.32, "bader_charges_e": {"net_on_the_adsorbate's_atoms": 0.06, "at_its_closest_bonds_before_and_after": {"adsorbate O (which had bonds to 1 C and 1 H)": [-1.11, -1.15], "surface Cu (which had bonds to 1 O)": [0.33, 0.58]}}, "dipole_of_the_free_adsorbate_debye": 1.6, "shift_of_the_vacuum_level_on_adsorption_eV": -0.79, "structure": {"about": "In Å, from the slab's nearest atom, with z along the outward normal.", "cell_ang": [[11.965, 0.0, 0.0], [-5.982, 10.362, 0.0], [0.0, 0.0, 30.0]], "adsorbate": ["C 4.14 1.69 2.38", "C 2.85 0.93 2.45", "C 3.03 -0.57 2.51", "O 2.07 1.29 1.26", "H 4.75 1.32 1.54", "H 3.96 2.76 2.24", "H 4.72 1.55 3.29", "H 2.25 1.27 3.30", "H 2.07 -1.10 2.48", "H 3.64 -0.92 1.66", "H 3.54 -0.85 3.43", "H 1.26 0.75 1.18"], "nearest_atoms_of_the_slab": ["O 0.00 0.00 0.00", "Cu 2.73 1.47 -0.53", "Cu -0.10 1.66 -0.76", "Cu 1.41 -0.88 -0.79", "Cu 4.69 -1.28 -0.65", "Cu 6.41 0.96 -0.65", "O 2.96 -1.86 -1.00", "O 3.32 4.55 0.03", "O 6.26 -0.71 0.04", "Cu 4.80 3.71 -0.57", "O 6.32 2.77 -1.02", "Cu 1.73 4.06 -0.70", "Cu 2.93 -3.64 -0.53", "Cu -1.32 -1.10 -0.56", "O -0.01 3.50 -1.01", "O 3.29 1.56 -2.28"]}}, "orbital_levels_from_the_vacuum_eV": {"about": "A thin slab's edges differ from a thick crystal's, and may be those of either face. An empty level within 1.2 eV of the vacuum is left out.", "r²SCAN+rVV10": {"free_adsorbate": {"highest_filled": -6.49}, "clean_slab_on_the_mesh": {"highest_filled": -5.03, "lowest_empty": -4.17}, "with_the_adsorbate_on_the_mesh": {"highest_filled": -4.24, "lowest_empty": -3.33, "shares_of_those_on_the_adsorbate": [0.0, 0.01]}}, "HSE06": {"free_adsorbate": {"highest_filled": -7.42}, "clean_slab_on_the_mesh": {"highest_filled": -5.62, "lowest_empty": -3.61}, "with_the_adsorbate_on_the_mesh": {"highest_filled": -4.89, "lowest_empty": -2.82, "shares_of_those_on_the_adsorbate": [0.0, 0.01]}}}, "runs_below": "They are those on the slab with its adsorbate, and any that ran out of memory. The references' had like inputs, and are left out with their warnings. The first steps were stopped after six on purpose, which the DFT code can call a failure.", "run_times": ["relaxations with a learned potential, and not DFT, 2 runs (108 atoms): 22 to 33 s each on one shared H100.", "search for poses with the learned potential PET-MAD-S 1.6.0 and D3, 2 runs (108 atoms): 1,188 to 1,370 s each on 16 vCPUs (AMD EPYC).", "r²SCAN+rVV10 first steps from several poses in the DFT code, 6 runs (108 atoms): 371 to 1,175 s each on 8 vCPUs (AMD EPYC, Intel Xeon).", "r²SCAN+rVV10 relaxation, 8 runs (108 atoms): 46 to 868 s each on 8 vCPUs (AMD EPYC, Intel Xeon).", "run in the DFT code that needed more memory, 3 runs: 315 to 2,071 s each on 8 vCPUs (Intel Xeon).", "r²SCAN+rVV10 single point, 2 runs (108 atoms): 171 to 250 s each on 16 vCPUs (AMD EPYC).", "r²SCAN+rVV10 single point, 3 runs (108 atoms): 240 to 488 s each on 8 vCPUs (AMD EPYC).", "rev-vdW-DF2 and RPBE single points (108 atoms): 179 s on 8 vCPUs (Intel Xeon).", "HSE06 single point (108 atoms): 1,568 s on 8 vCPUs (Intel Xeon).", "ωB97M-V single point (108 atoms): 1,709 s on 16 vCPUs (Intel Xeon)."]}